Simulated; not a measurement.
{"formula": "YPd6Zn6", "space_group": "Immm", "property": "Bader charges", "method": {"name": "r²SCAN, with Bader's analysis of the density", "program": "our DFT code", "known_error": "In our tests on over 100 crystals, our DFT code's and VASP's mean charges of an element differed by 0.01 e in the median, and by about 0.3 e at most, in perchlorates, where our DFT code's match a calculation with all the electrons."}, "notes": ["Sites are numbered by element in the order of the structure's list, and are given only where an element's atoms differ by 0.05 e or more.", "A Bader charge is not an oxidation state: in a salt it's usually smaller, and in an alloy it also counts how the atoms share the space.", "Our own script averages the atoms' charges, and gives any maximum of the density on a bond between two like atoms of a non-metal or metalloid to those atoms.", "Electrons between the atoms, as in an electride, count as an atom's unless the density has a maximum there."], "values": {"mean_charges_e": {"Y": 1.81, "Pd": -0.55, "Zn": 0.25}, "charges_of_unlike_sites_e": {"Pd1": -0.5, "Pd2": -0.5, "Pd3": -0.65}, "mean_basin_volumes_Å3": {"Y": 14.5, "Pd": 18.3, "Zn": 12.1}}, "structure": {"cell": {"a": 5.164, "b": 8.725, "c": 8.742}, "sites": [["Y", "2a", 0, 0, 0], ["Pd", "4g", 0, 0.3439, 0], ["Pd", "4i", 0, 0, 0.34], ["Pd", "4j", 0.5, 0, 0.1828], ["Zn", "4h", 0, 0.2588, 0.5], ["Zn", "8k", 0.25, 0.25, 0.25]], "relaxed_in": "r²SCAN", "starting_structure": "a calculated one from the Alexandria database"}, "ground_state": {"method": "r²SCAN", "program": "our DFT code", "energy_above_hull_meV_per_atom": 58, "magnetic_order": "none"}, "run_times": {"this_property": ["Our DFT code, r²SCAN single point with Bader charges (13 atoms, 500 k-points): 22 s on 16 vCPUs (Intel Xeon)."]}}